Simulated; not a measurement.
{"formula": "Y2Fe12P7", "space_group": "P-6", "property": "magnetic ground state among collinear orders", "method": {"name": "r²SCAN", "program": "dft", "known_error": "On metals of V to Ni other than oxides and halides in our tests, it told rightly whether a magnet has a net moment or is an antiferromagnet in 82 of 96, made strong magnets' net moments 14% too large on average, and gave moments to 13 of 22 that have no magnetic order. Its competing phases and elements may have used any of our builds. Put on one zero, their energies agreed within 0.13 meV per atom in nine of ten, but about one magnetic run in fifty ended in another state."}, "notes": ["The moments are spins alone, and a site's is that within a sphere whose radius is about 0.4 of its atom's shortest bond.", "A label such as Fe1 counts that element's sites, in the structure's order.", "r²SCAN puts the magnetic metals Cr, Fe and Co too low in energy beside many of their compounds, so one that has been made can seem unstable, most of all where that element is among its competing phases.", "Plain r²SCAN's moments in the antiferromagnetic metals that we tested were about right where the measured ones are large, but 1 to 2 μB too high where those are about 2 μB or less. Plain r²SCAN also gives moments, small or large, to many metals that have no magnetic order."], "caution": "Some of these results are doubtful; see the notes after them.", "values": {"magnetic_order": "antiferromagnetic", "kind_of_order_is_decided_in_this_method": true, "net_moment_μB_per_formula_unit": 0.0, "site_moments_μB": {"Fe1": [2.33, -2.33, 2.27, -2.27, 1.98, -1.98], "Fe2": [1.38, -1.38, 1.17, -1.17, 0.47, -0.47], "Fe3": [2.29, -2.29, 2.12, -2.12, 2.09, -2.09], "Fe4": [2.81, -2.81, 2.54, -2.54]}, "list_of_orders": [{"order": "spins opposed in none of the Fe1–Fe3 pairs at 2.53 Å, none of the Fe1–Fe2 pairs at 2.59 Å and 2/3 of the Fe2–Fe3 pairs at 2.64 Å", "energy_meV_per_magnetic_atom": -45}, {"order": "the ground state's order (spins opposed in none of the Fe1–Fe3 pairs at 2.53 Å, 2/3 of the Fe1–Fe2 pairs at 2.59 Å and 2/3 of the Fe2–Fe3 pairs at 2.64 Å)", "energy_meV_per_magnetic_atom": -44}, {"order": "spins opposed in none of the Fe1–Fe3 pairs at 2.53 Å, 1/3 of the Fe1–Fe2 pairs at 2.59 Å and 1/3 of the Fe2–Fe3 pairs at 2.64 Å", "energy_meV_per_magnetic_atom": -44}, {"order": "parallel spins", "energy_meV_per_magnetic_atom": 0}, {"order": "spins opposed in all of the Fe1–Fe3 pairs at 2.53 Å, none of the Fe1–Fe2 pairs at 2.59 Å and all of the Fe2–Fe3 pairs at 2.64 Å", "energy_meV_per_magnetic_atom": 46}]}, "structure": {"cell": {"a": 9.298, "c": 3.539}, "sites": [["Y", "1a", 0, 0, 0], ["Y", "1d", "1/3", "2/3", 0.5], ["Fe", "3j", 0.0963, 0.3822, 0], ["Fe", "3j", 0.397, 0.2251, 0], ["Fe", "3k", 0.0597, 0.7696, 0.5], ["Fe", "3k", 0.5415, 0.1157, 0.5], ["P", "1e", "2/3", "1/3", 0], ["P", "3j", 0.0743, 0.6188, 0], ["P", "3k", 0.2661, 0.0573, 0.5]], "relaxed_in": "r²SCAN", "starting_structure": "a calculated one from the Alexandria database"}, "ground_state": {"method": "r²SCAN", "program": "dft", "energy_above_hull_meV_per_atom": 39}, "notes_on_the_results": {"notes": ["By their coarse meshes of k-points, the list's energies can be several meV off.", "Spins are parallel out to 2.55 Å, and opposed in half of the Fe2–Fe3 pairs at 2.61 Å and in all of the Fe1–Fe2 pairs at 2.63 Å. That leaves out the Fe atoms with smaller moments.", "This is the lowest state found from 39 collinear starts. The list's distances and energies, per magnetic atom, are from rougher runs with fewer k-points, on one structure close to the final one. With the two compared states relaxed and with the full k-points, this state lies 40 meV per magnetic atom below parallel spins. The order that is lowest in the list has no final run to set against this one, so the pattern of the opposed spins is in doubt. The list leaves out further states, from −29 up. The atoms that count as magnetic here are 11/12 of the Fe.", "By our own fit to the orders' energies, the couplings compete. So a non-collinear order, which this search leaves out, is likely to be lower.", "In its magnetic order, a distortion strains the crystal by up to 0.5% and shifts atoms by up to 0.05 Å, which is averaged out in the structure that is given."]}}